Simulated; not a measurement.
{"formula": "CrI3", "space_group": "C2/m", "property": "effective masses", "method": {"name": "r²SCAN+U+rVV10 without spin–orbit coupling or phonons, as the bare bands' conductivity masses, averaged over each edge's carriers at 300 K", "program": "The DFT code and BoltzTraP2 26.3.1", "known_error": "We have no test on magnets, whose masses depend strongly on the functional and the U."}, "notes": ["The layers lie in the ab plane.", "A carrier's mass is the harmonic mean over directions.", "The distance to the next band is the least at one k-point, among the states within 0.1 eV of the edge.", "A density-of-states mass is that of one band with both spins which would hold as many carriers.", "Spin–orbit coupling on its heavy atoms can change the masses markedly.", "The moments are held in their order, which a real crystal may have lost at 300 K. Another order, even of nearly the same energy, can halve or double a heavy mass.", "These masses can depend strongly on the U, and with the same U two codes differed by a quarter in one of our tests. Real carriers in such a crystal may hop as small polarons, which are left out.", "Coordinates of k are in the reciprocal axes of the conventional cell.", "The remaining notes are on the crystal's structure and ground state.", "In our tests on five chlorides and bromides, the gap in r²SCAN with a U was up to 1.5 eV too narrow.", "With spin–orbit coupling a gap in r²SCAN+U+rVV10 is usually too narrow, so it needn't be nearer the real one than the gap without.", "r²SCAN+U+rVV10 can choose the wrong magnetic order, or give one to a crystal that really has none."], "caution": "Some of these results are doubtful; see the notes after them.", "values": {"electron_mass_mₑ": 2.1, "electron_masses_by_direction_mₑ": {"at 11° from [101]": 0.97, "along b": 4.5, "at 12° from [10−1]": 4.8}, "electron_mass_within_layers_mₑ": 3.5, "electron_density_of_states_mass_mₑ": 2.6, "effective_density_of_conduction_states_at_300_K_per_cm3": 1e+20, "conduction_bottom_at": "near k = (0.21, 1, 0.33)", "distance_to_the_next_conduction_band_of_its_spin_eV": 0.02, "distance_to_the_conduction_bottom_of_the_other_spin_eV": 1.6, "hole_mass_mₑ": 1.4, "hole_masses_by_direction_mₑ": {"at 3° from [101]": 0.84, "along b": 1.4, "at 4° from [10−1]": 4.4}, "hole_mass_within_layers_mₑ": 1.6, "hole_density_of_states_mass_mₑ": 1.3, "effective_density_of_valence_states_at_300_K_per_cm3": 3.6e+19, "valence_top_at": "zone-boundary point k = (0, 1, 0)", "distance_to_the_next_valence_band_of_its_spin_eV": 0.0, "distance_to_the_valence_top_of_the_other_spin_eV": 0.16}, "structure": {"cell": {"a": 6.915, "b": 11.972, "c": 7.027, "beta": 108.31}, "sites": [["Cr", "4g", 0, 0.1666, 0], ["I", "4i", 0.2229, 0, 0.2378], ["I", "8j", 0.2498, 0.1756, 0.7657]], "relaxed_in": "r²SCAN+U+rVV10 (U = 1 eV on Cr)", "starting_structure": "a calculated one from the Open Quantum Materials Database"}, "ground_state": {"method": "r²SCAN+U+rVV10", "program": "dft", "energy_above_hull_meV_per_atom": 0, "magnetic_order": "ferromagnetic", "kind_of_order_is_decided_in_this_method": false}, "notes_on_the_results": {"notes": ["HSE06 puts the valence top at Γ, so the holes' masses may differ from these.", "The remaining notes are on the crystal's structure and ground state.", "The magnetic order is undecided, since the lowest states are too close to rank with confidence.", "The gap depends on the order: in r²SCAN+U+rVV10 and on the same k-points, another state, with opposed spins and no net moment, has a gap that is 0.21 eV wider."]}, "run_times": {"this_property": ["r²SCAN+U+rVV10 single point with band energies, 7 runs (8 atoms, 192 k-points, spin-polarised): from 16 s (bands at 1 k-point) to 62 s (bands at 320 k-points) on 16 vCPUs (AMD EPYC), summing to 4.1 min.", "BoltzTraP2, band interpolation and Boltzmann transport (8 atoms, 10 bands, 646 irreducible k-points): 44 s on 4 vCPUs (AMD EPYC).", "Together these used 68 vCPU-minutes."]}}